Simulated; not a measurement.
{"formula": "Tb2O2Te", "space_group": "I4/mmm", "property": "refractive index and optical absorption", "method": {"name": "r²SCAN by independent particles, moved to HSE06's gap, without excitons, local fields, phonons or spin–orbit coupling", "program": "our DFT code"}, "notes": ["If p, d or f levels of Te form a band edge, spin–orbit coupling mixes them, which can shrink the spread between polarisations. The 4f electrons of Tb are held in the core, so every transition from or to them is missing, and the real crystal can absorb light below these onsets.", "The onsets share the error of HSE06's gap. In our tests on six semiconductors with 4f electrons in the core, HSE06's gap was narrower than the measured one, mostly an edge of absorption, by 0.35 eV on average and by up to 0.6.", "Coordinates of k are in the reciprocal axes of the conventional cell.", "The remaining notes are on the crystal's structure and ground state.", "Tb is calculated as trivalent, with its 4f electrons held in the core, so their moment and levels are left out. Its PAW file is pslibrary's, regenerated with an added f projector that was set by agreement with VASP.", "The gap in r²SCAN is typically 20 to 30% too narrow, by our tests.", "The ground state's values with spin–orbit coupling are our DFT code's without it, plus the changes that VASP finds in r²SCAN, since our DFT code can't add it with our PAW files that hold 4f electrons in the core."], "caution": "Some of these results are doubtful; see the notes after them.", "values": {"refractive_index_at_long_wavelengths": 2.51, "electronic_permittivity": 6.3, "refractive_index_at_589_nm": 2.69, "refractive_index_at_589_nm_by_polarisation": {"across c": 2.8, "along c": 2.45}, "birefringence_at_long_wavelengths": 0.242, "birefringence_at_589_nm": 0.345, "abbe_number": null, "onset_of_direct_absorption_at_1_per_μm_eV": 2.97, "onset_above_band_gap_eV": 1.19, "onset_of_direct_absorption_at_10_per_μm_eV": 3.11, "direct_absorption_at_589_nm_per_μm": 0, "efficiency_of_an_ideal_solar_cell_0.5_μm_thick_by_direct_absorption_percent": 2.6}, "structure": {"cell": {"a": 3.932, "c": 12.508}, "sites": [["Tb", "4e", 0, 0, 0.3377], ["O", "4d", 0, 0.5, 0.25], ["Te", "2a", 0, 0, 0]], "relaxed_in": "r²SCAN", "starting_structure": "a measured one from the Crystallography Open Database"}, "ground_state": {"method": "r²SCAN", "program": "our DFT code", "energy_above_hull_meV_per_atom": 0, "magnetic_order_without_4f_moments": "none"}, "notes_on_the_results": {"notes": ["Every transition is moved up by 0.27 eV, which makes the least direct gap 2.97 eV, as in HSE06. The band gap in HSE06 is 1.78 eV, and without phonons nothing is absorbed between the two.", "The transition across r²SCAN's least direct gap, at the zone-boundary point k = (0, 0, 1), is allowed: its Kane energy 2|p|²/m is 7.59 eV, as a mean over polarisations (11 across c and 0.00 along c). That is summed over the 2 transitions within about 0.03 eV of the lowest.", "Some polarisation reaches 1 per μm at 2.97 eV, and at 3.57 eV all of them do, a spread of 0.60 eV. By axis, it is first reached at 2.97 eV across c and 3.57 eV along c.", "Up to 10 eV, the mean ε₂, smoothed, has peaks of 8.8 at 4.8 eV, 11 at 6.2 eV and 6.8 at 7.1 eV.", "The mean index rises by 0.1675 from 656 to 486 nm, for an Abbe number of 10.1, which doesn't count, since with phonons the crystal would absorb some of that light across its indirect gap.", "Sunlight (AM1.5G) offers 20.2 mA/cm² above the band gap of 1.78 eV, of which a film 500 nm thick on a mirror, with no reflection at its front, absorbs 2.0 by direct transitions. With only the radiative loss of a perfect absorber with that gap, a film's efficiency would be 2.6%. With so indirect a gap a real film also absorbs with a phonon's help, as silicon does, and could be far more efficient.", "Spin–orbit coupling, which is left out, narrows the least direct gap by an estimated 0.28 eV, and may move the onsets by as much."], "on_the_method": {"known_error": "We have no test with 4f electrons held in the core, and in our tests on 54 other crystals with direct gaps over 1.2 eV, it missed the refractive index measured below the gap by 3% on average."}}, "run_times": {"this_property": ["Our DFT code, HSE06 single point with band energies (5 atoms, 147 k-points, bands at 5 k-points): 56 s on 16 vCPUs (AMD EPYC).", "Our DFT code, r²SCAN single point with independent-particle optics, 2 runs (5 atoms, 147 k-points): 5 s (1 k-point for the optics, 20 empty bands) and 17 s (30 empty bands) on 4 vCPUs (AMD EPYC).", "Together these used 16 vCPU-minutes."]}}